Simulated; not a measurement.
{"formula": "RbKUS4", "space_group": "Cmcm", "property": "spin–orbit splittings at the band edges", "method": {"name": "r²SCAN with spin–orbit coupling", "program": "dft", "known_error": "In our tests on 11 semiconductors with no atom heavier than tellurium, r²SCAN's split-off energies were typically 5% under the measured ones (in Carrier and Wei, arXiv:cond-mat/0403409), while its gaps are usually too narrow, and its spin splittings have had only one test against measurement (Sakano et al., arXiv:1205.3005)."}, "notes": ["The bands, and so the gap, were made self-consistent with spin–orbit coupling, with no atom moved.", "The crystal has an inversion, which with time reversal keeps every level twofold, so no band's spins are split.", "Coordinates of k are in the reciprocal axes of the conventional cell.", "The remaining notes are on the crystal's structure and ground state.", "The ground state's two gaps alone don't show whether spin–orbit coupling has inverted the bands.", "With spin–orbit coupling a gap in r²SCAN+rVV10 is usually too narrow, unless the bands are inverted, so it needn't be nearer the real one than the gap without."], "caution": "Some of these results are doubtful; see the notes after them.", "values": {"r²SCAN_gap_without_the_coupling_eV": 0.64, "r²SCAN_gap_with_the_coupling_eV": 0.29, "valence_top_at": "zone-boundary point k = (0, 1, 0)", "conduction_bottom_at": "zone-boundary point k = (0, 1, 0)", "valence_spin_splitting_meV": 0, "valence_spin_splitting_coefficient_α_eV_Å": 0, "conduction_spin_splitting_meV": 0, "conduction_spin_splitting_coefficient_α_eV_Å": 0}, "structure": {"cell": {"a": 7.28, "b": 16.03, "c": 7.28}, "sites": [["Rb", "4c", 0, 0.1038, 0.25], ["K", "4c", 0, 0.3921, 0.25], ["U", "4c", 0, 0.7485, 0.25], ["S", "4c", 0, 0.5957, 0.25], ["S", "4c", 0, 0.9006, 0.25], ["S", "8d", 0.25, 0.25, 0]], "relaxed_in": "r²SCAN+rVV10", "starting_structure": "a calculated one from the Alexandria database"}, "ground_state": {"method": "r²SCAN+rVV10", "program": "dft", "energy_above_hull_meV_per_atom": 55, "magnetic_order": "none"}, "notes_on_the_results": {"notes": ["In so narrow a gap the coupling may have inverted the bands, which this calculation doesn't check.", "Without the coupling, neither edge is a threefold level that lies clear of the other bands, so no split-off energy is given.", "The remaining notes are on the crystal's structure and ground state.", "At its size, the gap in r²SCAN+rVV10 is typically 20 to 40% too narrow, by our tests, and can be under half the real one."]}, "run_times": {"this_property": ["r²SCAN single point, 2 runs (14 atoms): 25 s (36 k-points) and 36 s (90 k-points) on 4 vCPUs (Intel Xeon).", "r²SCAN single point with band energies (14 atoms, 75 k-points, bands at 58 k-points): 10 s on 16 vCPUs (Intel Xeon).", "r²SCAN single point with band energies (14 atoms, 75 k-points, bands at 8 k-points): 31 s on 4 vCPUs (Intel Xeon).", "r²SCAN+SOC single point with band energies (14 atoms, 36 k-points, with a search for the band edges over many further k-points): 16 s on 16 vCPUs (AMD EPYC).", "Together these used 13 vCPU-minutes."]}}